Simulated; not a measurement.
{"formula": "K2Ag", "space_group": "P6/mmm", "property": "relaxed structure and formation energy", "method": {"name": "r²SCAN", "program": "dft", "known_error": "On alloys and other crystals with few anions or none in our tests, it missed measured formation enthalpies by 0.05 eV per atom and volumes by 1.5% on average. Its competing phases and elements may have used any of our builds. Put on one zero, their energies agreed within 0.13 meV per atom in nine of ten, but about one magnetic run in fifty ended in another state."}, "notes": ["A learned potential took the relaxation's first steps, and DFT finished it. No distortion of lower symmetry was looked for, except any that an order of spins or orbitals brings, so the crystal may be unstable against one.", "The hull is built from a list of measured and predicted phases of these elements, in the same method. Most of those were relaxed by a learned potential and then loosely by DFT, which in a few left the potential's cell as it was.", "In our tests the cohesive energies of 22 transition metals missed by 0.4 eV per atom on average, and a compound carries its elements' errors in proportion.", "The states at the Fermi level are averaged over about 0.1 eV.", "The formation energy is relative to bcc K and fcc Ag.", "The relaxed crystal is itself among the listed phases, one from the Materials Project."], "structure": {"cell": {"a": 5.864, "c": 3.819}, "sites": [["K", "2c", "1/3", "2/3", 0], ["Ag", "1b", 0, 0, 0.5]], "relaxed_in": "r²SCAN", "before_relaxation": {"source": "a calculated one from the Materials Cloud three-dimensional crystals database, as copied in the data set Massive Atomic Diversity", "space_group": "P6/mmm", "cell": {"a": 5.811, "c": 3.71}, "sites": [["K", "2c", "1/3", "2/3", 0], ["Ag", "1b", 0, 0, 0.5]]}}, "values": {"formation_energy_eV_per_atom": 0.221, "energy_above_hull_meV_per_atom": 222, "cohesive_energy_eV_per_atom": 1.3, "band_gap_eV": 0.0, "states_at_fermi_level_per_eV_per_atom": 0.39, "unenhanced_sommerfeld_coefficient_mJ_per_K2_per_mol_of_atoms": 0.91, "density_g_per_cm3": 2.72, "volume_Å3_per_atom": 37.91, "magnetic_order": "none", "dimensions_of_bonding": 3, "is_polar": false, "nearest_neighbours_Å": {"K–K": 3.39, "Ag–Ag": 3.82}, "neighbours": {"K": "5 K (3 at 3.39 and 2 at 3.82 Å) and 6 Ag at 3.89 Å", "Ag": "2 Ag at 3.82 Å and 12 K at 3.89 Å"}, "lowest_mixture_of_other_formulas": [{"formula": "K", "share_of_atoms": 0.6}, {"formula": "KAg5", "space_group": "P6/mmm", "share_of_atoms": 0.4, "formation_energy_eV_per_atom": -0.001, "structure_is_by_analogy": true}], "energy_above_that_mixture_meV_per_atom": 222}, "notes_on_the_results": {"notes": ["Another structure of this formula, one from Alexandria in space group P-1, lies 184 meV per atom below the crystal. That structure has a formation energy of 0.037 eV per atom and 48.7 Å³ per atom, and is listed with 6 atoms in its primitive cell. On its own mesh of k-points, that structure's gap is zero in r²SCAN.", "No lower state came from starting with parallel or opposed spins. The first, coarse run had moments, which died in the relaxation."]}, "run_times": {"relaxation_and_ground_state": ["The learned potential PET-MAD, first guess at the structure, which DFT may not use (3 atoms): 13 s on 4 vCPUs (AMD EPYC).", "r²SCAN single point, 9 runs: from 5 s (3 atoms, 324 k-points, light settings) to 9 s (6 atoms, 180 k-points, spin-polarised, light settings) on 4 vCPUs, summing to 65 s.", "r²SCAN relaxation (3 atoms, 490 k-points, spin-polarised, 5 steps): 15 s on 4 vCPUs (AMD EPYC).", "r²SCAN relaxation (3 atoms, 2,448 k-points, 4 steps): 10 s on 16 vCPUs (AMD EPYC).", "r²SCAN single point with band energies (3 atoms, 490 k-points, bands at 168 k-points): 8 s on 4 vCPUs (AMD EPYC).", "Together these used 9.4 vCPU-minutes."]}}